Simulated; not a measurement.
{"formula": "Sc6SnSe5", "space_group": "C2/m", "property": "electric field gradients and quadrupole couplings", "method": {"name": "r²SCAN", "program": "dft", "known_error": "In our tests on 74 crystals, 83 quadrupole couplings of various elements lay typically 10% from the measured ones, and within 25% four times in five, though small ones can be far off."}, "notes": ["The gradients are for atoms at rest. Vzz is the tensor's principal value of largest size. A coupling is the size of eQVzz/h, for the isotope's tabulated quadrupole moment Q (Stone, IAEA, INDC(NDS)-0833, 2021). A site's number counts its element's sites in the structure's order.", "Spin–orbit coupling is left out, which can move the gradients at and beside Sn. In our tests it moved some heavy elements' by next to nothing, and Bi's in Bi₂Se₃ by over half."], "caution": "Some of these results are doubtful; see the notes after them.", "structure": {"cell": {"a": 6.782, "b": 11.744, "c": 6.785, "beta": 109.39}, "sites": [["Sc", "4i", 0.2549, 0, 0.7479], ["Sc", "8j", 0.2461, 0.3307, 0.7458], ["Sn", "2a", 0, 0, 0], ["Se", "2d", 0, 0.5, 0.5], ["Se", "4g", 0, 0.333, 0], ["Se", "4h", 0, 0.1654, 0.5]], "relaxed_in": "r²SCAN", "starting_structure": "a calculated one from the Alexandria database"}, "values": {"sites": {"Sc1": {"Vzz_1e21_V_per_m2": -2.08, "asymmetry": 0.03, "Vzz_axis": "along its bonds to Se and Sn", "isotope": "45Sc", "quadrupole_coupling_size_MHz": 11.0, "highest_NQR_line_MHz": 2.37}, "Sc2": {"Vzz_1e21_V_per_m2": -2.04, "asymmetry": 0.02, "Vzz_axis": "along its bonds to Se and Sn", "isotope": "45Sc", "quadrupole_coupling_size_MHz": 10.8, "highest_NQR_line_MHz": 2.32}, "Sn": {"Vzz_1e21_V_per_m2": null}, "Se1": {"Vzz_1e21_V_per_m2": 1.55, "asymmetry": 0.81}, "Se2": {"Vzz_1e21_V_per_m2": 1.43, "asymmetry": 0.0}, "Se3": {"Vzz_1e21_V_per_m2": 1.01, "asymmetry": 0.95}}}, "ground_state": {"method": "r²SCAN", "program": "dft", "energy_above_hull_meV_per_atom": 47, "magnetic_order": "none"}, "notes_on_the_results": {"notes": ["In 10²¹ V/m², Vzz comes out as −0.36 (asymmetry 0.10) at Sn. That isn't given as a value, since it changes much with the k-points.", "At Se1, Se2 and Se3, a coarser mesh of k-points may change the gradient by up to a quarter, or by 0.04 × 10²¹ V/m² where it is small.", "Where the asymmetry is near 1, Vzz's sign and axis say little."]}, "run_times": {"this_property": ["r²SCAN single point with electric field gradients, 2 runs (12 atoms): 17 s (360 k-points) and 26 s (720 k-points) on 16 vCPUs."]}}